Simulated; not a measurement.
{"series": "Loss of a proton from Ca(II) with 1 × L, at a net charge of 0", "what_changes": "the ligand L", "about": "These values are gathered from the members' own records, and the series may have further members that aren't given here. A pair of members is compared in the methods that have both. The methods disagree on it if two put it in opposite orders, each by more than any stated margin, and it's otherwise too close to tell if one is within that margin. Signs are counted likewise. A percentage is null where the mean size is within the margin. Agreement between methods doesn't show that they're right.", "quantities": [{"quantity": "pKa, with 12 outer waters", "methods_and_checks": ["Single points in def2-TZVPD and SMD water, with any CCSD(T) in a local approximation (DLPNO) and near its basis limit, on B3LYP-D4's structures and vibrations of the lowest forms that a learned potential proposed, at 25 °C. Any CCSD(T) has ωB97M-V's outer waters. All methods share their arrangements, which scatter by about 6 kJ/mol a solute, so small differences between members may be chance. Against 183 pKa values of complexes and oxoacids that were measured, or follow from measured constants, ωB97M-V's values with 12 outer waters were 1.6 powers of ten off on average (26% of their mean size), with a mean error of −0.3. The other methods' average misses were: PBE0-D3(BJ) 2.2, r²SCAN-D4 2.6, CCSD(T) 2.1 (on 81). Between like-charged cases that differ only in the ion or the ligand, the 1548 changes were off by 55% of their measured mean size, and 90% of the 1221 of a power of ten or more had the right sign. Within one oxidation state, the 563 changes were off by 80% of their measured mean size, and 85% of the 362 of a power of ten or more had the right sign. The check of ωB97M-V, whose marks were 2 powers of ten, 50% and 85%, was missed. "], "members": [{"member": "1-hydroxyethane-1,1-diphosphonate", "note": "[Ca(C₂H₆O₇P₂)(H₂O)₅] + H₂O ⇌ [Ca(C₂H₅O₇P₂)(H₂O)₆]⁻ + H⁺.", "ωB97M-V": 5.7, "PBE0-D3(BJ)": 4.6, "r²SCAN-D4": 3.4}, {"member": "L-tartrate", "note": "[Ca(C₄H₄O₆)(H₂O)₅] + H₂O ⇌ [Ca(C₄H₄O₆)(OH)(H₂O)₅]⁻ + H⁺.", "ωB97M-V": 14.0, "PBE0-D3(BJ)": 11.3, "r²SCAN-D4": 10.6}, {"member": "catecholate", "note": "[Ca(C₆H₄O₂)(H₂O)₆] ⇌ [Ca(C₆H₄O₂)(OH)(H₂O)₄]⁻ + H₂O + H⁺.", "ωB97M-V": 12.6, "PBE0-D3(BJ)": 10.4, "r²SCAN-D4": 9.9}, {"member": "citrate", "note": "[Ca(C₆H₆O₇)(H₂O)₅] ⇌ [Ca(C₆H₅O₇)(H₂O)₅]⁻ + H⁺.", "ωB97M-V": 4.5, "PBE0-D3(BJ)": 4.0, "r²SCAN-D4": 3.3}, {"member": "malonate", "note": "[Ca(C₃H₂O₄)(H₂O)₇] ⇌ [Ca(C₃H₂O₄)(OH)(H₂O)₅]⁻ + H₂O + H⁺.", "ωB97M-V": 13.0, "PBE0-D3(BJ)": 10.5, "r²SCAN-D4": 10.1}, {"member": "oxalate", "note": "[Ca(C₂O₄)(H₂O)₆] ⇌ [Ca(C₂O₄)(OH)(H₂O)₅]⁻ + H⁺.", "ωB97M-V": 15.2, "PBE0-D3(BJ)": 12.2, "r²SCAN-D4": 12.2}, {"member": "sulfate", "note": "[Ca(SO₄)(H₂O)₇] ⇌ [Ca(SO₄)(OH)(H₂O)₅]⁻ + H₂O + H⁺.", "ωB97M-V": 13.8, "PBE0-D3(BJ)": 11.7, "r²SCAN-D4": 11.4}], "agreement": {"margin": 0.5, "all methods": {"on_each_member's_sign": {"agree": 7, "disagree": 0}, "on_each_pair's_order": {"agree": 16, "disagree": 0, "too_close_to_tell": 5}}, "PBE0-D3(BJ) against ωB97M-V": {"on_each_member's_sign": {"agree": 7, "disagree": 0}, "on_each_pair's_order": {"agree": 18, "disagree": 0, "too_close_to_tell": 3}, "mean_difference": -2.01, "mean_absolute_difference_as_percent_of_the_mean_size": 17.9, "mean_absolute_difference_in_changes_between_members_as_percent_of_their_mean_size": 22.2}, "r²SCAN-D4 against ωB97M-V": {"on_each_member's_sign": {"agree": 7, "disagree": 0}, "on_each_pair's_order": {"agree": 17, "disagree": 0, "too_close_to_tell": 4}, "mean_difference": -2.56, "mean_absolute_difference_as_percent_of_the_mean_size": 22.7, "mean_absolute_difference_in_changes_between_members_as_percent_of_their_mean_size": 17.0}}}, {"quantity": "pKa, with no outer waters", "methods_and_checks": ["Single points in def2-TZVPD and SMD water, with any CCSD(T) in a local approximation (DLPNO) and near its basis limit, on B3LYP-D4's structures and vibrations of the lowest forms that a learned potential proposed, at 25 °C. Each species' form was chosen by ωB97M-V, allowing for outer waters, and so needn't be its lowest without them, or in another method. Against 184 pKa values of complexes and oxoacids that were measured, or follow from measured constants, ωB97M-V's values with no outer waters were 3.7 powers of ten off on average (61% of their mean size), with a mean error of −1.6. The other methods' average misses were: PBE0-D3(BJ) 3.7, r²SCAN-D4 3.6, LC-ωPBE-D3(BJ) 3.8, CCSD(T) 4.3 (on 98). Between like-charged cases that differ only in the ion or the ligand, the 1583 changes were off by 91% of their measured mean size, and 87% of the 1256 of a power of ten or more had the right sign. Within one oxidation state, the 564 changes were off by 118% of their measured mean size, and 85% of the 363 of a power of ten or more had the right sign. The check of ωB97M-V, whose marks were 2 powers of ten, 50% and 85%, was missed. "], "members": [{"member": "1-hydroxyethane-1,1-diphosphonate", "note": "[Ca(C₂H₆O₇P₂)(H₂O)₅] + H₂O ⇌ [Ca(C₂H₅O₇P₂)(H₂O)₆]⁻ + H⁺.", "ωB97M-V": 9.0, "PBE0-D3(BJ)": 11.0, "r²SCAN-D4": 9.4, "LC-ωPBE-D3(BJ)": 12.0}, {"member": "L-tartrate", "note": "[Ca(C₄H₄O₆)(H₂O)₅] ⇌ [Ca(C₄H₄O₆)(OH)(H₂O)₄]⁻ + H⁺.", "ωB97M-V": 15.3, "PBE0-D3(BJ)": 16.4, "r²SCAN-D4": 15.7, "LC-ωPBE-D3(BJ)": 17.9}, {"member": "catecholate", "note": "[Ca(C₆H₄O₂)(H₂O)₆] ⇌ [Ca(C₆H₄O₂)(OH)(H₂O)₅]⁻ + H⁺.", "ωB97M-V": 15.4, "PBE0-D3(BJ)": 18.2, "r²SCAN-D4": 16.2, "LC-ωPBE-D3(BJ)": 18.6}, {"member": "citrate", "note": "[Ca(C₆H₆O₇)(H₂O)₅] ⇌ [Ca(C₆H₅O₇)(H₂O)₅]⁻ + H⁺.", "ωB97M-V": 5.4, "PBE0-D3(BJ)": 8.6, "r²SCAN-D4": 7.2, "LC-ωPBE-D3(BJ)": 8.6}, {"member": "malonate", "note": "[Ca(C₃H₂O₄)(H₂O)₇] ⇌ [Ca(C₃H₂O₄)(OH)(H₂O)₅]⁻ + H₂O + H⁺.", "ωB97M-V": 16.3, "PBE0-D3(BJ)": 17.1, "r²SCAN-D4": 16.5, "LC-ωPBE-D3(BJ)": 17.6}, {"member": "oxalate", "note": "[Ca(C₂O₄)(H₂O)₆] + H₂O ⇌ [Ca(C₂O₄)(OH)(H₂O)₆]⁻ + H⁺.", "ωB97M-V": 19.7, "PBE0-D3(BJ)": 20.4, "r²SCAN-D4": 18.4, "LC-ωPBE-D3(BJ)": 22.5}, {"member": "sulfate", "note": "[Ca(SO₄)(H₂O)₇] ⇌ [Ca(SO₄)(OH)(H₂O)₅]⁻ + H₂O + H⁺.", "ωB97M-V": 14.6, "PBE0-D3(BJ)": 15.1, "r²SCAN-D4": 14.8, "LC-ωPBE-D3(BJ)": 15.8}], "agreement": {"margin": 0.5, "all methods": {"on_each_member's_sign": {"agree": 7, "disagree": 0}, "on_each_pair's_order": {"agree": 18, "disagree": 1, "too_close_to_tell": 2}}, "PBE0-D3(BJ) against ωB97M-V": {"on_each_member's_sign": {"agree": 7, "disagree": 0}, "on_each_pair's_order": {"agree": 19, "disagree": 1, "too_close_to_tell": 1}, "mean_difference": 1.59, "mean_absolute_difference_as_percent_of_the_mean_size": 11.6, "mean_absolute_difference_in_changes_between_members_as_percent_of_their_mean_size": 23.2}, "r²SCAN-D4 against ωB97M-V": {"on_each_member's_sign": {"agree": 7, "disagree": 0}, "on_each_pair's_order": {"agree": 19, "disagree": 0, "too_close_to_tell": 2}, "mean_difference": 0.357, "mean_absolute_difference_as_percent_of_the_mean_size": 5.3, "mean_absolute_difference_in_changes_between_members_as_percent_of_their_mean_size": 18.4}, "LC-ωPBE-D3(BJ) against ωB97M-V": {"on_each_member's_sign": {"agree": 7, "disagree": 0}, "on_each_pair's_order": {"agree": 18, "disagree": 1, "too_close_to_tell": 2}, "mean_difference": 2.47, "mean_absolute_difference_as_percent_of_the_mean_size": 18.1, "mean_absolute_difference_in_changes_between_members_as_percent_of_their_mean_size": 17.5}}}]}